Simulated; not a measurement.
{"formula": "ZrPd6In5", "space_group": "Immm", "property": "orbital make-up of the electronic states", "method": {"name": "r²SCAN, with Löwdin's projections of the states", "program": "our DFT code", "known_error": "In our tests on 61 crystals, our DFT code and VASP agreed within 0.05 eV on a centre and 1 point on a share nine times in ten, but another choice of orbitals often changes a share by 10 to 60% of itself, and typically moves a centre by 0.1 eV, or by 0.3 for an early metal's d and 0.7 for a metal's p."}, "notes": ["Our DFT code projects the states on free atoms' orbitals, made orthogonal by Löwdin's method, and our own script averages over energy, so counts and shares are approximate.", "A shell's centre is the mean energy of the middle 80% of its filled states, over all its element's atoms, and its marks are the means around their 10% and 90% points. Its count includes its share of the bonds, so a formally empty shell has one too.", "Energies are from the Fermi level, and states are counted down to −12 eV, or −17 for Zr 4d, In 5s and In 5p. A shell may have gaps between its marks, so its centre is a mean and needn't be a level. Weight in a distant band can pull a mark far out, and the centre too.", "Densities of states are of both spins, and are converged to about 5%, except beside narrow peaks and in dips. Those at the Fermi level are averaged over about 0.1 eV, so beside a steep edge they take in its tail.", "The rest of the states lies in shells that aren't named, such as most elements' outer s, or in no orbital, as between the atoms. Most metals' empty p shells aren't projected on, so their neighbours' counts and shares take in part of that weight.", "These states are calculated without spin–orbit coupling, which would split In 5p."], "values": {"filled_shells": {"Zr 4d": {"electrons_per_atom": 2.8, "centre_eV": -3.07, "lower_mark_eV": -5.8, "upper_mark_eV": -0.4}, "Pd 4d": {"electrons_per_atom": 9.3, "centre_eV": -3.54, "lower_mark_eV": -4.9, "upper_mark_eV": -2.1}, "In 5s": {"electrons_per_atom": 1.0, "centre_eV": -6.69, "lower_mark_eV": -8.9, "upper_mark_eV": -2.0}, "In 5p": {"electrons_per_atom": 2.2, "centre_eV": -3.72, "lower_mark_eV": -7.4, "upper_mark_eV": -0.7}}, "states_at_the_fermi_level_per_eV_per_atom": 0.34, "mean_states_per_eV_per_atom_in_ranges_from_the_fermi_level": {"−1.5 to 0 eV": 0.45, "−0.3 to 0 eV": 0.32, "0 to 0.3 eV": 0.35, "0 to 1.5 eV": 0.45}, "shares_at_the_fermi_level_percent": {"In 5p": 34, "Pd 4d": 26, "Zr 4d": 20, "In 5s": 10, "the rest": 10}, "states_at_the_fermi_level_per_eV_per_atom_of_its_element": {"Zr 4d": 0.83, "Pd 4d": 0.18, "In 5s": 0.085, "In 5p": 0.27}}, "structure": {"cell": {"a": 4.65, "b": 6.598, "c": 13.8}, "sites": [["Zr", "2a", 0, 0, 0], ["Pd", "4h", 0, 0.257, 0.5], ["Pd", "8l", 0, 0.2459, 0.1661], ["In", "2d", 0.5, 0, 0.5], ["In", "4i", 0, 0, 0.3343], ["In", "4j", 0.5, 0, 0.1648]], "relaxed_in": "r²SCAN", "starting_structure": "a calculated one from the Alexandria database"}, "ground_state": {"method": "r²SCAN", "program": "our DFT code", "energy_above_hull_meV_per_atom": 35, "magnetic_order": "none"}, "notes_on_the_results": {"notes": ["Within 1.5 eV of the Fermi level the density of states, per eV and atom and averaged over about 0.1 eV, is highest (0.68) at −1.25 eV. It stays above half of that from −1.48 to −0.28 eV. Within 1.5 eV of the Fermi level it is lowest (0.31) at the lower end of that range."]}, "run_times": {"this_property": ["Our DFT code, r²SCAN single point with density of states (12 atoms, 8×8×8 k-mesh, 15×15×15 k-mesh for the density of states): 75 s on 16 vCPUs (AMD EPYC)."]}}